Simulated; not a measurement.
{"formula": "Au3Sb2", "space_group": "Ibam", "property": "plasma frequency and Fermi velocity", "method": {"name": "r²SCAN", "program": "The DFT code and BoltzTraP2 26.3.1", "known_error": "In our tests on 28 metals, its plasma frequencies missed the measured ones by 13% in the median and were mostly too high, most of all in the magnets Fe and FeSn, at 1.7 and 2.6 times the measured."}, "notes": ["BoltzTraP2 interpolated the bands from 7775 irreducible k-points. The sums over the Fermi surface are at 300 K, without spin–orbit coupling. The plasma frequency is Drude's, unscreened. All electrons are taken to have one mean free path λ, which isn't calculated. Correlations that make electrons heavier are left out."], "values": {"plasma_frequency_eV": 5.83, "rms_fermi_velocity_1e5_m_per_s": 8.39, "resistivity_times_mean_free_path_1e-16_ohm_m2": 12.8, "lowest_plasma_frequency_eV": 4.76, "highest_plasma_frequency_eV": 6.92, "resistivity_times_mean_free_path_along_best_axis_1e-16_ohm_m2": 9.47, "resistivity_times_mean_free_path_along_worst_axis_1e-16_ohm_m2": 17.6}, "structure": {"cell": {"a": 6.682, "b": 11.425, "c": 5.907}, "sites": [["Au", "4a", 0, 0, 0.25], ["Au", "8j", 0.1935, 0.3778, 0], ["Sb", "8j", 0.2131, 0.64, 0]], "relaxed_in": "r²SCAN", "starting_structure": "a calculated one from the Alexandria database"}, "ground_state": {"method": "r²SCAN", "program": "dft", "energy_above_hull_meV_per_atom": 55, "magnetic_order": "none"}, "notes_on_the_results": {"notes": ["The plasma frequency is 6.92 eV along c, 5.58 along b and 4.76 along a, with a root mean square of 5.83. On their own k-mesh, these sums have 0.42 states per eV and atom at the Fermi level.", "The resistivity times λ is 9.47 × 10⁻¹⁶ Ω m² along c, 13.8 along b and 17.6 along a, with a harmonic mean of 12.8."]}, "run_times": {"this_property": ["r²SCAN single point with band energies, 21 runs (10 atoms, 240 k-points): from 11 s (bands at 65 k-points) to 82 s (bands at 974 k-points) on 16 vCPUs, summing to 11 min.", "BoltzTraP2, band interpolation and Boltzmann transport, 5 runs (10 atoms, 9 bands): from 14 s (65 irreducible k-points) to 1.7 min (2,921 irreducible k-points) on 4 vCPUs (AMD EPYC), summing to 3.0 min.", "BoltzTraP2, band interpolation and Boltzmann transport (10 atoms, 9 bands, 7,775 irreducible k-points): 3.4 min on 32 vCPUs (AMD EPYC).", "Together these used 5.0 vCPU-hours."]}}